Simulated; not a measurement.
{"formula": "Cu2GeS3", "space_group": "Imm2", "property": "point defect", "of": {"defect": "Mg on Cu's site"}, "method": {"name": "HSE06 supercell at one k-point, with the atoms held where r²SCAN left them after a search in PBEsol, and corrected for its size", "program": "VASP 6.6.1, with our DFT code for the band gap and the permittivities, and pydefect 0.10.1 for the correction", "known_error": "Twenty donors' levels were 0.13 eV from measured ones on average, but the eight deeper than 0.1 eV were 0.3 off and the worst 1.2; those tests had no host whose gap r²SCAN closes."}, "notes": ["Charges from +1 to −1 were calculated, in a supercell of 54 atoms whose images lie 11.1 Å apart. There, at one mean-value k-point, away from Γ, VASP relaxed eleven defect structures with PBEsol, and then, with r²SCAN, the best at each charge that the defect held. A relaxation stops, often at its first step in the second functional, once it is predicted to gain under 4 meV more in the first or 8 meV in the second, and that gain is counted. One that runs out of steps may have up to 50 meV left. The size correction (after Kumagai and Oba) uses a static permittivity of 9.1 to 12.6 by axis, from our DFT code's perturbation theory with r²SCAN. That functional gives this crystal next to no gap, so the permittivity is a rough one, from a coarse k-mesh that avoids the points of high symmetry, and with the response to a field in HSE06.", "Only the nearest neighbours are listed, so longer bonds may be left out.", "The remaining notes are on the crystal's structure and ground state.", "r²SCAN puts Cu's and Ag's filled d levels too high, so such a compound's gap is typically 0.6 to 1.1 eV too narrow, and can close."], "caution": "Some of these results are doubtful; see the notes after them.", "values": {"host_band_gap_eV": 0.65, "stable_charges": [1, 0], "further_charges_may_be_stable": true, "transition_levels": [{"charges": "+1/0", "above_valence_band_eV": null, "below_conduction_band_eV": null}]}, "structure": {"cell": {"a": 3.748, "b": 11.105, "c": 5.277}, "sites": [["Cu", "4d", 0, 0.3334, 0], ["Ge", "2a", 0, 0, 0.0304], ["S", "2b", 0, 0.5, 0.2591], ["S", "4d", 0, 0.1678, 0.2562]], "relaxed_in": "r²SCAN", "starting_structure": "a calculated one from the Materials Project"}, "ground_state": {"method": "r²SCAN", "program": "our DFT code", "energy_above_hull_meV_per_atom": 11, "magnetic_order": "none"}, "notes_on_the_results": {"notes": ["VASP then ran HSE06 on two of the defect's structures and on the perfect cell, with the atoms held. Those are the states that were stable in r²SCAN or might become so, and the hybrid hasn't tested any other charge. The valence-band top is the perfect cell's highest level, moved by r²SCAN's step from its k-point to the true top, and the gap of 0.6 eV is HSE06's by our DFT code.", "As the Fermi level rises through the gap, the defect's charge goes from +1 to 0. (+1/0) isn't settled: at a charge of 0, the search for a trapped electron found only one that has at most a quarter of its orbital on any one atom, and whose depth this method can't give. It isn't known whether the defect can turn negative.", "Counting from the valence-band top, the study from r²SCAN's energies, in the same gap, has (+1/0) not settled.", "At a charge of +1, it has 4 S at 2.38 to 2.43 Å, where Cu had 4 S at 2.27 to 2.30 Å.", "In HSE06 some of the charge is in a band at a charge of 0, so that state is left out.", "At a charge of −1 the extra electrons spread widely from each of the search's usual starting structures that settled in PBEsol, whose conduction band lies too low. So four distorted starting structures were relaxed again at a k-point where that band lies 0.58 eV higher. None gave a settled structure with those electrons localised in the gap. A DX centre isn't ruled out.", "These further numbers aren't settled. A state at a charge of 0 isn't counted, since some of the charge is in a band. If it is counted, then by HSE06's own states, at +1 and 0, (+1/0) lies 0.10 eV inside the conduction band. The energy of an electron in a wide orbital depends on the cell. At its one k-point, the perfect crystal's lowest empty level lies 0.56 eV above the conduction-band bottom, and the electron gains up to 0.13 eV by exchange with itself.", "In r²SCAN the crystal's bands meet or nearly do, so its step to the valence-band top is rough.", "Another form of this crystal is 2 meV per atom lower, so this one may be unstable to a distortion that this supercell can't hold."]}, "run_times": {"this_property": ["Our DFT code, r²SCAN single point (6 atoms, 72 k-points): 6 s on 4 vCPUs (AMD EPYC).", "Our DFT code, HSE06 single point with band energies, 2 runs (6 atoms, 135 k-points): 45 s (bands at 2 k-points) and 61 s (bands at 4 k-points) on 16 vCPUs (AMD EPYC).", "Our DFT code, HSE06 single point (6 atoms, 135 k-points): 24 s on 16 vCPUs (AMD EPYC).", "Our DFT code, r²SCAN single point with band energies (6 atoms, 243 k-points, bands at 4 k-points): 8 s on 4 vCPUs (AMD EPYC).", "Our DFT code, r²SCAN DFPT permittivity and Born charges with their ground state, stopped by an error (6 atoms, 72 k-points): 67 s on 16 vCPUs (AMD EPYC).", "Our DFT code, HSE06 DFPT permittivity and Born charges with their ground state (6 atoms, 72 k-points): 11 min on 16 vCPUs (AMD EPYC).", "Our DFT code, r²SCAN DFPT Γ-point phonons with their ground state (6 atoms, 72 k-points): 5.8 min on 4 vCPUs (AMD EPYC).", "pydefect, finite-size charge corrections, 14 runs: 2 to 3 s each on 4 vCPUs, summing to 31 s.", "Its runs, timed or not, include those on the perfect crystal, and the semilocal search for the defect's structures."]}}